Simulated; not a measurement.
{"formula": "LaMg2Al", "space_group": "Cmcm", "property": "orbital make-up of the electronic states", "method": {"name": "r²SCAN, with Löwdin's projections of the states", "program": "our DFT code", "known_error": "In our tests on 61 crystals, our DFT code and VASP agreed within 0.05 eV on a centre and 1 point on a share nine times in ten, but another choice of orbitals often changes a share by 10 to 60% of itself, and typically moves a centre by 0.1 eV, or by 0.3 for an early metal's d and 0.7 for a metal's p."}, "notes": ["Our DFT code projects the states on free atoms' orbitals, made orthogonal by Löwdin's method, and our own script averages over energy, so counts and shares are approximate.", "A shell's centre is the mean energy of the middle 80% of its filled states, over all its element's atoms, and its marks are the means around their 10% and 90% points. Its count includes its share of the bonds, so a formally empty shell has one too.", "Energies are from the Fermi level, and states are counted down to −12 eV, or −17 for La 5d and Al 3p. A shell may have gaps between its marks, so its centre is a mean and needn't be a level. Weight in a distant band can pull a mark far out, and the centre too.", "Densities of states are of both spins, and are converged to about 5%, except beside narrow peaks and in dips. Those at the Fermi level are averaged over about 0.1 eV, so beside a steep edge they take in its tail.", "The rest of the states lies in shells that aren't named, such as most elements' outer s, or in no orbital, as between the atoms. Most metals' empty p shells aren't projected on, so their neighbours' counts and shares take in part of that weight.", "The d shell of La is wide enough to take in part of the neighbours' states, so its weight in the filled states and at the Fermi level can be too high.", "The f shell of La is empty in the free atom, so its count is mixed in from other states, and its weight in the filled states and at the Fermi level depends much on the projection."], "structure": {"cell": {"a": 4.855, "b": 11.345, "c": 7.377}, "sites": [["La", "4c", 0, 0.0863, 0.25], ["Mg", "8f", 0, 0.3666, 0.0532], ["Al", "4c", 0, 0.7985, 0.25]], "relaxed_in": "r²SCAN", "starting_structure": "a calculated one from the Alexandria database"}, "values": {"filled_shells": {"La 5d": {"electrons_per_atom": 2.6, "centre_eV": -1.6, "lower_mark_eV": -4.2, "upper_mark_eV": -0.4}, "La 4f": {"electrons_per_atom": 0.1, "centre_eV": -1.12, "lower_mark_eV": -2.8, "upper_mark_eV": -0.3}, "Al 3p": {"electrons_per_atom": 3.1, "centre_eV": -1.79, "lower_mark_eV": -3.8, "upper_mark_eV": -0.6}}, "states_at_the_fermi_level_per_eV_per_atom": 0.31, "mean_states_per_eV_per_atom_in_ranges_from_the_fermi_level": {"−1.5 to 0 eV": 0.66, "−0.3 to 0 eV": 0.29, "0 to 0.3 eV": 0.34, "0 to 1.5 eV": 0.74}, "shares_at_the_fermi_level_percent": {"La 5d": 59, "Al 3p": 16, "La 4f": 4, "the rest": 21}, "states_at_the_fermi_level_per_eV_per_atom_of_its_element": {"La 5d": 0.73, "La 4f": 0.047, "Al 3p": 0.2}}, "ground_state": {"method": "r²SCAN", "program": "our DFT code", "energy_above_hull_meV_per_atom": 43, "magnetic_order": "none"}, "notes_on_the_results": {"notes": ["Within 1.5 eV of the Fermi level the density of states, per eV and atom and averaged over about 0.1 eV, is highest (1.08) at +1.10 eV. Within 1.5 eV of the Fermi level it is lowest (0.29) at −0.15 eV."]}, "run_times": {"this_property": ["Our DFT code, r²SCAN single point with density of states (8 atoms, 320 k-points, 2,025-point k-mesh for the density of states): 17 s on 16 vCPUs (AMD EPYC)."]}}